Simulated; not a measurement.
{"subject": "Diffusion of Sn along the coincidence interface of Cu(111) with two sheets of 2H-MoS2", "series": ["Solutes and the host's own atoms diffusing along the coincidence interface of Cu(111) with two sheets of 2H-MoS2, in which the moving element changes", "Diffusion of Sn along interfaces of Cu (fcc), in which the liner or cap changes"], "method": "Plane-wave PAW r²SCAN+rVV10, at a cutoff of 450 eV, with no spin–orbit coupling, zero-point energy, tunnelling or entropy. The periodic cell has 186 sites and one defect, 11.0 Å from its images. Its size is fixed, as are the atoms at its second interface, 12.5 Å away through the Cu and 11.8 Å on the other side. The sheets were kept from sliding as a whole. The perfect crystal's cell has 108 sites, and meshes that are about as dense. A learned potential proposed the defect's forms and the hops between them, some of several atoms at once, from 4.5 Å into the Cu, where heights are negative, to 1.0 Å beyond the interface. The guest wasn't tried on the sites of the MoS2 or inside that, where it may lie lower. An optimiser of ours then relaxed on r²SCAN+rVV10's forces the forms that might be lowest, and the forms and saddles of the lowest routes, aiming at 0.03 eV/Å, on 4 k-points and with a Gaussian smearing of 0.25 eV. Those runs had no spin. It passed by those of the host's hops that the potential, corrected by the case's DFT results, put about 0.3 eV or more under their route's top. Hops in which atoms pass from site to site in a ring round the cell were left out. Each relaxed hop was traced from end to end, in steps that move no atom by more than about 1 Å, so a short one may have no points but its ends and its top. No frequencies were calculated. Each energy is a single point on 24 k-points, with a search for lower electronic states, extrapolated from a smearing of 0.15 eV. There the program solves a few k-points and interpolates to the rest, and the search's trials take a coarser mesh. The other methods are such single points on r²SCAN+rVV10's deciding structures, on 24 k-points, scaled to their own volume of Cu: rev-vdW-DF2 (360 eV, lengths × 1.0138) and RPBE+D4 (360 eV, lengths × 0.998). Lengths, charges and moments are r²SCAN+rVV10's. A route is a chain of hops that carries Sn on without end, at least partly along the named direction, and its migration barrier is its highest point over that defect's lowest form. A guest and its vacancy or extra atom travel together, within about half the cell's width, so routes on which they part are left out. Each activation energy counts from the lowest state in its own cell, so where the interface binds the mover it can have a higher one than the crystal and still carry more. An activation energy adds the cost of forming that defect from the lowest state of Sn in the same cell, with the host's atoms taken from or given to the perfect crystal.", "known_errors": "In random cases without a gap, a second search, twice as hard and on another potential, changed the easiest direction's value by 0.03 eV on average (2% of the mean value), and by over 0.1 eV in 4 of 32, and the other direction's by 0.02 eV on average (1% of the mean value), and by over 0.1 eV in 3 of 32. In tests, mostly of metals' grain boundaries, a new search in a cell of about twice the area changed the easiest direction's value by 0.15 eV on average (8% of the mean value), and by over 0.1 eV in 7 of 12, and the other direction's by 0.13 eV on average (6% of the mean value), and by over 0.1 eV in 3 of 11. One ordered boundary or interface at 0 K isn't a real one, which is more disordered and has many routes.", "lab_check": "This sort missed its lab check, of activation energies along wires' interfaces. Differences between liners or caps were off by 0.39 eV, or 128% of their measured size. Real liners and caps are often amorphous, and ours are crystals.", "clean_interface": {"method": "r²SCAN+rVV10", "surface_cells_of_wire_and_partner": [19, 12], "angle_between_their_shortest_lattice_vectors_deg": 6.6, "wire_strain_percent": 0, "partner_principal_strains_percent": [-0.2, -0.2], "wire_thickness_A": 12.5, "partner_thickness_A": 11.7, "wire_atoms_in_a_full_layer": 19, "wire_atoms_added_at_the_interface": 0, "wires_outer_layers": [{"atoms": 19, "spacing_from_the_partners_first_layer_A": 2.32}], "pairs_across_the_interface": {"Cu-Mo": {"shortest_A": 3.98}, "Cu-S": {"shortest_A": 2.3, "within_2.84_A": {"pairs_per_nm2": 17.3, "mean_A": 2.55}}}, "work_of_separation_J_m2": 1.04, "work_of_parting_one_layer_within_the_wire_J_m2": 3.53, "found_by": "learned potentials' searches over translations and the number of the wire's atoms, with the lowest forms relaxed in r²SCAN+rVV10. The orientation and termination were chosen, and the interface was kept sharp."}, "in_the_perfect_crystal": [{"defect": "Sn on a site", "searched": {"PET-MAD": {"starts": 5, "forms": 1}, "r²SCAN+rVV10": {"forms": 1}}, "forms": [{"form": "A", "Sn": {"neighbours_A": {"Cu": [2.6, 2.6, 2.6, 2.6, 2.6, 2.6, 2.6, 2.6, 2.6, 2.61, 2.61, 2.61]}, "next_atom_beyond_those_A": 3.57, "Voronoi_volume_A3": 12.5, "from_the_nearest_Cu_site_A": 0.0, "Bader_charge_e": 0.37}, "over_the_lowest_form_eV": {"r²SCAN+rVV10": 0.0}}], "lowest_form_over_the_lowest_state_of_Sn_here_eV": {"r²SCAN+rVV10": 0.0, "rev-vdW-DF2": 0.0, "RPBE+D4": 0.0}}, {"defect": "Sn in place of Cu, with one Cu vacancy", "searched": {"PET-MAD": {"starts": 20, "forms": 6, "paths": 10}, "r²SCAN+rVV10": {"forms": 2, "paths": 2, "further_tops_looked_at": 1}}, "forms": [{"form": "A", "Sn": {"neighbours_A": {"Cu": [2.54, 2.54, 2.55, 2.55, 2.59, 2.6, 2.67, 2.67, 2.67, 2.67, 2.73]}, "next_atom_beyond_those_A": 3.39, "Voronoi_volume_A3": 13.8, "from_the_nearest_Cu_site_A": 0.2, "Bader_charge_e": 0.38}, "emptiest_Cu_site_before_it_was_emptied": {"neighbours_A": {"Cu": [2.52, 2.52, 2.52, 2.52, 2.52, 2.52, 2.52, 2.52, 2.52, 2.52, 2.52, 2.52]}, "next_atom_beyond_those_A": 3.56, "Voronoi_volume_A3": 11.3}, "nearest_atom_to_that_site_now_A": 2.31, "Sn_to_that_A": 2.31, "over_the_lowest_form_eV": {"r²SCAN+rVV10": 0.0}}, {"form": "B", "Sn": {"neighbours_A": {"Cu": [2.59, 2.6, 2.6, 2.6, 2.6, 2.6, 2.6, 2.61, 2.61, 2.61, 2.62, 2.62]}, "next_atom_beyond_those_A": 3.56, "Voronoi_volume_A3": 12.5, "from_the_nearest_Cu_site_A": 0.02, "Bader_charge_e": 0.37}, "emptiest_Cu_site_before_it_was_emptied": {"neighbours_A": {"Cu": [2.52, 2.52, 2.52, 2.52, 2.52, 2.52, 2.52, 2.52, 2.52, 2.52, 2.52, 2.52]}, "next_atom_beyond_those_A": 3.56, "Voronoi_volume_A3": 11.3}, "nearest_atom_to_that_site_now_A": 2.42, "Sn_to_that_A": 4.34, "over_the_lowest_form_eV": {"r²SCAN+rVV10": 0.34}}], "lowest_form_over_the_lowest_state_of_Sn_here_eV": {"r²SCAN+rVV10": 0.91, "rev-vdW-DF2": 0.8, "RPBE+D4": 1.34}, "main_hops": [{"hop": 1, "between_forms": ["A", "A"], "atoms_that_move_A": [["Sn", 2.11]], "Sn_at_the_top": {"neighbours_A": {"Cu": [2.44, 2.44, 2.44, 2.44, 2.77, 2.78, 2.78, 2.78]}, "next_atom_beyond_those_A": 3.31, "Voronoi_volume_A3": 15.3, "Bader_charge_e": 0.44}, "top_over_its_two_ends_eV": {"r²SCAN+rVV10": [0.51, 0.51]}, "top_over_the_lowest_form_eV": {"r²SCAN+rVV10": 0.51}}, {"hop": 2, "between_forms": ["A", "B"], "atoms_that_move_A": [["Cu", 2.41]], "Cu_at_the_top": {"neighbours_A": {"Cu": [2.32, 2.33, 2.34, 2.34]}, "next_atom_beyond_those_A": 2.71, "Voronoi_volume_A3": 14.3, "Bader_charge_e": 0.07}, "top_over_its_two_ends_eV": {"r²SCAN+rVV10": [0.89, 0.54]}, "top_over_the_lowest_form_eV": {"r²SCAN+rVV10": 0.89}}], "lowest_route_in_any_direction": {"hops_in_a_repeat": 7, "repeat_A": 2.52, "highest_hop": 2, "migration_barrier_eV": {"r²SCAN+rVV10": 0.89, "rev-vdW-DF2": 0.77, "RPBE+D4": 0.88}}}, {"defect": "Sn as an interstitial, or on a site beside an interstitial Cu atom", "not_calculated": "The learned potential put this defect's forms, and any routes that it found, over 1 eV above another's."}], "at_the_interface": [{"defect": "Sn on a site", "searched": {"PET-MAD": {"starts": 30, "forms": 14}, "r²SCAN+rVV10": {"forms": 5}}, "forms": [{"form": "A", "Sn": {"height_A": -1.12, "neighbours_A": {"S": [2.6], "Cu": [2.61, 2.61, 2.61, 2.62, 2.62, 2.62, 2.62, 2.63, 2.63]}, "next_atom_beyond_those_A": 3.53, "Voronoi_volume_A3": 14.1, "from_the_nearest_Cu_site_A": 0.06, "Bader_charge_e": 0.41}, "over_the_lowest_form_eV": {"r²SCAN+rVV10": 0.0}}, {"form": "B", "Sn": {"height_A": -1.15, "neighbours_A": {"Cu": [2.58, 2.59, 2.6, 2.61, 2.61, 2.61, 2.62, 2.62, 2.63], "S": [2.67]}, "next_atom_beyond_those_A": 3.41, "Voronoi_volume_A3": 14.1, "from_the_nearest_Cu_site_A": 0.07, "Bader_charge_e": 0.41}, "over_the_lowest_form_eV": {"r²SCAN+rVV10": 0.04}}, {"form": "C", "Sn": {"height_A": -1.16, "neighbours_A": {"Cu": [2.58, 2.58, 2.58, 2.6, 2.6, 2.61, 2.62, 2.62, 2.63], "S": [2.74]}, "next_atom_beyond_those_A": 3.27, "Voronoi_volume_A3": 14.2, "from_the_nearest_Cu_site_A": 0.05, "Bader_charge_e": 0.41}, "over_the_lowest_form_eV": {"r²SCAN+rVV10": 0.06}}], "lowest_form_over_the_lowest_state_of_Sn_here_eV": {"r²SCAN+rVV10": 0.0, "rev-vdW-DF2": 0.0, "RPBE+D4": 0.0}}, {"defect": "Sn in place of Cu, with one Cu vacancy", "searched": {"PET-MAD": {"starts": 292, "forms": 272, "paths": 395}, "r²SCAN+rVV10": {"forms": 27, "paths": 22, "further_tops_looked_at": 5}}, "forms": [{"form": "A", "Sn": {"height_A": -2.93, "neighbours_A": {"Cu": [2.54, 2.55, 2.55, 2.55, 2.61, 2.61, 2.68, 2.69, 2.71, 2.72, 2.77]}, "next_atom_beyond_those_A": 3.23, "Voronoi_volume_A3": 14.0, "from_the_nearest_Cu_site_A": 0.32, "Bader_charge_e": 0.36}, "emptiest_Cu_site_before_it_was_emptied": {"height_A": -1.21, "neighbours_A": {"Cu": [2.45, 2.47, 2.47, 2.48, 2.48, 2.52, 2.52, 2.52, 2.53]}, "next_atom_beyond_those_A": 2.79, "Voronoi_volume_A3": 12.6}, "nearest_atom_to_that_site_now_A": 2.17, "Sn_to_that_A": 2.17, "over_the_lowest_form_eV": {"r²SCAN+rVV10": 0.0}}, {"form": "B", "Sn": {"height_A": -1.19, "neighbours_A": {"Cu": [2.54, 2.54, 2.58, 2.58, 2.66, 2.66, 2.68, 2.69], "S": [2.67]}, "next_atom_beyond_those_A": 3.33, "Voronoi_volume_A3": 15.7, "from_the_nearest_Cu_site_A": 0.15, "Bader_charge_e": 0.42}, "emptiest_Cu_site_before_it_was_emptied": {"height_A": -1.21, "neighbours_A": {"Cu": [2.45, 2.47, 2.47, 2.48, 2.48, 2.52, 2.52, 2.52, 2.53]}, "next_atom_beyond_those_A": 2.79, "Voronoi_volume_A3": 12.6}, "nearest_atom_to_that_site_now_A": 2.31, "Sn_to_that_A": 2.31, "over_the_lowest_form_eV": {"r²SCAN+rVV10": 0.19}}, {"form": "C", "Sn": {"height_A": -1.19, "neighbours_A": {"Cu": [2.55, 2.55, 2.56, 2.59, 2.61, 2.62, 2.62, 2.69], "S": [2.72]}, "next_atom_beyond_those_A": 3.31, "Voronoi_volume_A3": 15.5, "from_the_nearest_Cu_site_A": 0.12, "Bader_charge_e": 0.41}, "emptiest_Cu_site_before_it_was_emptied": {"height_A": -1.23, "neighbours_A": {"Cu": [2.44, 2.46, 2.46, 2.48, 2.49, 2.5, 2.53, 2.53, 2.54], "S": [2.81, 2.95]}, "next_atom_beyond_those_A": 3.48, "Voronoi_volume_A3": 12.6}, "nearest_atom_to_that_site_now_A": 2.41, "Sn_to_that_A": 2.44, "over_the_lowest_form_eV": {"r²SCAN+rVV10": 0.21}}, {"form": "D", "Sn": {"height_A": -1.2, "neighbours_A": {"Cu": [2.53, 2.54, 2.56, 2.61, 2.63, 2.64, 2.68, 2.69], "S": [2.83]}, "next_atom_beyond_those_A": 3.13, "Voronoi_volume_A3": 15.6, "from_the_nearest_Cu_site_A": 0.3, "Bader_charge_e": 0.41}, "emptiest_Cu_site_before_it_was_emptied": {"height_A": -1.15, "neighbours_A": {"Cu": [2.44, 2.48, 2.49, 2.52, 2.53, 2.53, 2.53, 2.54, 2.55], "S": [2.5]}, "next_atom_beyond_those_A": 3.26, "Voronoi_volume_A3": 12.5}, "nearest_atom_to_that_site_now_A": 2.3, "Sn_to_that_A": 2.3, "over_the_lowest_form_eV": {"r²SCAN+rVV10": 0.26}}, {"form": "E", "Sn": {"height_A": -1.24, "neighbours_A": {"Cu": [2.53, 2.54, 2.55, 2.6, 2.63, 2.65, 2.65, 2.69], "S": [2.79]}, "next_atom_beyond_those_A": 3.34, "Voronoi_volume_A3": 15.8, "from_the_nearest_Cu_site_A": 0.18, "Bader_charge_e": 0.42}, "emptiest_Cu_site_before_it_was_emptied": {"height_A": -1.15, "neighbours_A": {"Cu": [2.45, 2.48, 2.5, 2.51, 2.52, 2.52, 2.54, 2.54, 2.57], "S": [2.49]}, "next_atom_beyond_those_A": 3.21, "Voronoi_volume_A3": 12.5}, "nearest_atom_to_that_site_now_A": 2.22, "Sn_to_that_A": 2.47, "over_the_lowest_form_eV": {"r²SCAN+rVV10": 0.36}}], "lowest_form_over_the_lowest_state_of_Sn_here_eV": {"r²SCAN+rVV10": 0.14, "rev-vdW-DF2": 0.29, "RPBE+D4": 0.43}, "main_hops": [{"hop": 1, "between_forms": ["D", "E"], "atoms_that_move_A": [["Sn", 2.22]], "Sn_at_the_top": {"height_A": -1.22, "neighbours_A": {"Cu": [2.42, 2.45, 2.47]}, "next_atom_beyond_those_A": 2.75, "Voronoi_volume_A3": 17.3, "Bader_charge_e": 0.49}, "top_over_its_two_ends_eV": {"r²SCAN+rVV10": [0.55, 0.44]}, "top_over_the_lowest_form_eV": {"r²SCAN+rVV10": 0.8}}, {"hop": 2, "between_forms": ["one that isn't listed", "one that isn't listed"], "atoms_that_move_A": [["Cu", 2.49]], "Cu_at_the_top": {"height_A": -1.11, "neighbours_A": {"Cu": [2.28, 2.34, 2.37]}, "next_atom_beyond_those_A": 2.63, "Voronoi_volume_A3": 16.1, "Bader_charge_e": 0.14}, "top_over_the_lowest_form_eV": {"r²SCAN+rVV10": 0.94}}, {"hop": 3, "between_forms": ["one that isn't listed", "one that isn't listed"], "atoms_that_move_A": [["Cu", 2.5]], "Cu_at_the_top": {"height_A": -0.98, "neighbours_A": {"S": [2.26], "Cu": [2.3, 2.36], "Sn": [2.44]}, "next_atom_beyond_those_A": 2.98, "Voronoi_volume_A3": 16.6, "Bader_charge_e": 0.15}, "top_over_the_lowest_form_eV": {"r²SCAN+rVV10": 1.01}}, {"hop": 4, "between_forms": ["C", "B"], "atoms_that_move_A": [["Cu", 2.65]], "Cu_at_the_top": {"height_A": -1.2, "neighbours_A": {"Cu": [2.23, 2.4, 2.56, 2.58], "Sn": [2.47], "S": [2.6]}, "next_atom_beyond_those_A": 3.04, "Voronoi_volume_A3": 16.3, "Bader_charge_e": 0.09}, "top_over_its_two_ends_eV": {"r²SCAN+rVV10": [0.82, 0.84]}, "top_over_the_lowest_form_eV": {"r²SCAN+rVV10": 1.03}}], "lowest_route_along_[-101]": {"hops_in_a_repeat": 31, "repeat_A": {"[-101]": 1.26, "[1-21]": 10.9}, "highest_hop": 4, "migration_barrier_eV": {"r²SCAN+rVV10": 1.03, "rev-vdW-DF2": 0.76, "RPBE+D4": 1.06}}, "lowest_route_along_[1-21]": {"hops_in_a_repeat": 31, "repeat_A": {"[-101]": 1.26, "[1-21]": 10.9}, "highest_hop": 4, "migration_barrier_eV": {"r²SCAN+rVV10": 1.03, "rev-vdW-DF2": 0.76, "RPBE+D4": 1.06}}}, {"defect": "Sn as an interstitial, or on a site beside an interstitial Cu atom", "not_calculated": "The learned potential put this defect's forms, and any routes that it found, over 1 eV above another's."}], "result": {"in the perfect crystal": {"carried_in_r²SCAN+rVV10_by": "Sn in place of Cu, with one Cu vacancy", "activation_energy_eV": {"r²SCAN+rVV10": 1.79, "rev-vdW-DF2": 1.57, "RPBE+D4": 2.22}}, "along [-101]": {"carried_in_r²SCAN+rVV10_by": "Sn in place of Cu, with one Cu vacancy", "activation_energy_eV": {"r²SCAN+rVV10": 1.17, "rev-vdW-DF2": 1.05, "RPBE+D4": 1.49}}, "along [1-21]": {"carried_in_r²SCAN+rVV10_by": "Sn in place of Cu, with one Cu vacancy", "activation_energy_eV": {"r²SCAN+rVV10": 1.17, "rev-vdW-DF2": 1.05, "RPBE+D4": 1.49}}, "segregation_energy_eV_negative_if_bound": {"r²SCAN+rVV10": 0.06, "rev-vdW-DF2": -0.03, "RPBE+D4": 0.02}, "easiest_top_over_the_lowest_state_in_the_perfect_crystal_eV": {"r²SCAN+rVV10": 1.22, "rev-vdW-DF2": 1.02, "RPBE+D4": 1.51}, "easiest_direction_less_the_perfect_crystal_eV": {"r²SCAN+rVV10": -0.62, "rev-vdW-DF2": -0.52, "RPBE+D4": -0.73}, "agreement": "The methods agree on the sign. In r²SCAN+rVV10, rev-vdW-DF2 and RPBE+D4 the activation energy is lower along the interface. They span 0.21 eV, or 29% of the largest.", "with_the_segregation_energy_counted": {"about": "That difference plus the segregation energy is the change in the activation energy of the flux of Sn, while it's dilute and in equilibrium with the perfect crystal. A strongly bound one soon fills its sites, and then gains less.", "easiest_direction_less_the_perfect_crystal_eV": {"r²SCAN+rVV10": -0.57, "rev-vdW-DF2": -0.55, "RPBE+D4": -0.7}, "agreement": "The methods agree on the sign. In r²SCAN+rVV10, rev-vdW-DF2 and RPBE+D4 that flux has a lower activation energy along the interface. They span 0.15 eV, or 21% of the largest."}, "log10_rates": {"about": "The common logarithm of (kT/h) exp(−E/kT), per second, with that activation energy as E. The prefactor is assumed, and entropies and correlation are left out, so it may be off by a few powers of ten.", "at_100_C": {"easiest direction": {"r²SCAN+rVV10": -2.9, "rev-vdW-DF2": -1.3, "RPBE+D4": -7.2, "spread": 5.9}, "perfect crystal": {"r²SCAN+rVV10": -11.3, "rev-vdW-DF2": -8.3, "RPBE+D4": -17.1, "spread": 8.8}}, "at_400_C": {"easiest direction": {"r²SCAN+rVV10": 4.4, "rev-vdW-DF2": 5.3, "RPBE+D4": 2.0, "spread": 3.3}, "perfect crystal": {"r²SCAN+rVV10": -0.3, "rev-vdW-DF2": 1.4, "RPBE+D4": -3.5, "spread": 4.9}}}}, "structures": {"of": "Sn in place of Cu, with one Cu vacancy, at the interface, relaxed in r²SCAN+rVV10", "cell_A": [[-10.0695, 4.3602, 0.0], [1.2587, -10.9005, 0.0], [0.0, 0.0, 24.2559]], "interface_at_z_A": 12.13, "symbols": "S S S S S S S S S S S S Cu Cu Cu Cu Cu Cu Cu Cu Cu Cu Cu Cu Cu Cu Cu Cu Cu Cu Cu S S S S S S S S S S S S Mo Mo Mo Mo Mo Mo Mo Mo Mo Mo Mo Mo S S S S S S S S S S S S S S S S S S S S S S S S Mo Mo Mo Mo Mo Mo Mo Mo Mo Mo Mo Mo Cu Cu Cu Cu Cu Cu Cu Cu Cu Cu Cu Cu Cu Cu Cu Cu Cu Cu Cu Cu Cu Cu Cu Cu Cu Cu Cu Cu Cu Cu Cu Cu Cu Cu Cu Cu Cu Cu Cu Cu Cu Cu Cu Cu Cu Cu Cu Cu Cu Cu Cu Cu Cu Cu Cu Cu Cu Cu Cu Cu Cu Cu Cu Cu Cu Cu Cu Cu Cu Cu Cu Cu Cu Cu Cu Cu Cu Cu Cu Cu Cu Cu Cu Cu Cu Cu Cu Cu Cu Cu Cu Cu Cu Sn", "lowest_form_A": [[8.03, 0.02, 22.65], [7.43, 5.4, 22.65], [6.18, 2.54, 22.6], [4.92, -0.33, 22.66], [6.81, -2.91, 22.71], [4.33, 5.06, 22.66], [3.08, 2.19, 22.65], [2.4, 7.62, 22.72], [1.15, 4.72, 22.71], [-0.12, 1.81, 22.71], [1.77, -0.74, 22.71], [-0.78, 7.24, 22.66], [6.22, -1.84, 0.75], [4.94, 0.29, 0.67], [3.61, 2.48, 0.67], [9.93, -3.97, 0.81], [8.74, -1.82, 0.81], [7.51, 0.34, 0.67], [6.18, 2.54, 0.63], [4.85, 4.73, 0.67], [3.63, 6.9, 0.78], [2.38, 0.31, 0.76], [1.13, 2.5, 0.81], [-0.06, 4.72, 0.76], [8.74, 2.59, 0.67], [7.41, 4.79, 0.67], [6.15, 6.94, 0.76], [2.37, 4.69, 0.75], [1.16, 6.92, 0.78], [-0.12, 9.12, 0.75], [2.41, 9.05, 0.78], [8.25, -1.79, 13.22], [7.63, 3.59, 13.32], [6.38, 0.75, 13.33], [5.13, -2.15, 13.25], [5.79, 6.14, 13.24], [4.54, 3.25, 13.32], [3.28, 0.39, 13.28], [2.63, 5.79, 13.24], [1.37, 2.92, 13.22], [0.11, -0.03, 13.2], [0.7, 8.33, 13.24], [-0.57, 5.45, 13.29], [8.06, -0.02, 14.87], [7.45, 5.44, 14.86], [6.18, 2.53, 14.92], [4.92, -0.37, 14.88], [6.82, -2.92, 14.82], [4.31, 5.08, 14.85], [3.04, 2.18, 14.87], [2.41, 7.62, 14.82], [1.14, 4.72, 14.84], [-0.12, 1.81, 14.81], [1.78, -0.73, 14.82], [-0.75, 7.26, 14.88], [8.29, -1.86, 16.39], [7.67, 3.64, 16.45], [6.39, 0.7, 16.46], [5.14, -2.21, 16.39], [5.77, 6.18, 16.4], [4.49, 3.28, 16.44], [3.23, 0.36, 16.42], [2.61, 5.81, 16.39], [1.33, 2.9, 16.39], [0.11, 0.01, 16.38], [0.75, 8.36, 16.39], [-0.52, 5.43, 16.42], [8.08, -0.03, 19.52], [7.45, 5.46, 19.52], [6.18, 2.53, 19.47], [4.9, -0.39, 19.52], [6.8, -2.9, 19.55], [4.29, 5.11, 19.52], [3.01, 2.17, 19.52], [2.4, 7.62, 19.56], [1.16, 4.71, 19.55], [-0.11, 1.81, 19.56], [1.76, -0.75, 19.55], [-0.72, 7.25, 19.52], [8.27, -1.82, 21.11], [7.65, 3.62, 21.04], [6.38, 0.72, 21.04], [5.12, -2.18, 21.11], [5.76, 6.17, 21.09], [4.51, 3.27, 21.04], [3.24, 0.36, 21.09], [2.62, 5.81, 21.11], [1.36, 2.9, 21.11], [0.1, -0.01, 21.11], [0.72, 8.34, 21.11], [-0.53, 5.44, 21.09], [7.45, -2.55, 2.81], [6.21, -0.37, 2.74], [4.93, 1.79, 2.69], [1.13, -0.37, 2.81], [-0.11, 1.8, 2.86], [8.72, -0.37, 2.79], [7.44, 1.81, 2.69], [6.17, 3.98, 2.69], [4.92, 6.15, 2.76], [3.68, -0.38, 2.76], [2.41, 1.78, 2.79], [1.15, 3.96, 2.82], [-0.12, 6.17, 2.77], [8.67, 4.0, 2.74], [7.42, 6.17, 2.79], [3.66, 3.95, 2.74], [2.4, 6.15, 2.78], [1.13, 8.35, 2.79], [3.68, 8.35, 2.78], [4.93, -1.1, 4.8], [3.68, 1.06, 4.82], [2.42, 3.23, 4.84], [8.7, -3.3, 4.87], [7.44, -1.1, 4.83], [6.19, 1.07, 4.79], [4.93, 3.23, 4.79], [3.67, 5.4, 4.81], [2.41, 7.6, 4.81], [1.16, 1.06, 4.87], [-0.11, 3.25, 4.87], [8.69, 1.07, 4.82], [7.43, 3.23, 4.78], [6.18, 5.4, 4.81], [4.93, 7.6, 4.82], [1.14, 5.42, 4.82], [-0.13, 7.6, 4.81], [8.69, 5.41, 4.83], [1.15, 9.79, 4.82], [6.18, -1.84, 6.86], [4.94, 0.34, 6.89], [3.68, 2.5, 6.9], [9.96, -4.07, 6.89], [8.68, -1.83, 6.9], [7.44, 0.35, 6.9], [6.18, 2.5, 6.9], [4.93, 4.66, 6.88], [3.67, 6.86, 6.84], [2.43, 0.32, 6.9], [1.16, 2.5, 6.92], [-0.11, 4.71, 6.9], [8.69, 2.51, 6.89], [7.43, 4.66, 6.88], [6.16, 6.84, 6.87], [2.42, 4.67, 6.86], [1.14, 6.87, 6.84], [-0.12, 9.03, 6.87], [2.41, 9.05, 6.85], [7.35, -2.61, 8.92], [6.22, -0.41, 8.98], [4.96, 1.75, 9.0], [1.2, -0.47, 8.94], [8.69, -0.32, 8.99], [7.45, 1.8, 9.0], [6.16, 3.93, 8.99], [4.89, 6.1, 8.92], [3.73, -0.43, 8.93], [2.48, 1.74, 8.98], [1.17, 4.0, 8.94], [-0.11, 6.19, 8.93], [8.7, 3.97, 8.96], [7.36, 6.05, 8.95], [3.67, 3.93, 8.95], [2.41, 6.13, 8.86], [1.17, 8.31, 8.87], [3.67, 8.3, 8.87], [7.59, -1.24, 11.0], [6.29, 0.99, 11.06], [1.25, 9.73, 10.92], [1.31, 0.98, 11.12], [-0.01, 3.36, 11.14], [8.79, 1.13, 11.04], [7.48, 3.3, 11.05], [6.13, 5.42, 11.01], [5.05, -1.23, 10.98], [3.77, 0.95, 11.03], [2.42, 3.2, 10.98], [1.19, 5.5, 10.91], [-0.05, 7.69, 10.98], [8.7, 5.52, 10.98], [4.91, 3.19, 11.05], [3.61, 5.4, 10.96], [2.45, 7.59, 10.86], [4.94, 7.53, 10.92], [-0.2, 1.72, 9.2]], "top_of_the_easiest_route_A": [[8.03, 0.02, 22.65], [7.43, 5.4, 22.65], [6.18, 2.54, 22.6], [4.92, -0.33, 22.66], [6.81, -2.91, 22.71], [4.33, 5.06, 22.66], [3.08, 2.19, 22.65], [2.4, 7.62, 22.72], [1.15, 4.72, 22.71], [-0.12, 1.81, 22.71], [1.77, -0.74, 22.71], [-0.78, 7.24, 22.66], [6.22, -1.84, 0.75], [4.94, 0.29, 0.67], [3.61, 2.48, 0.67], [9.93, -3.97, 0.81], [8.74, -1.82, 0.81], [7.51, 0.34, 0.67], [6.18, 2.54, 0.63], [4.85, 4.73, 0.67], [3.63, 6.9, 0.78], [2.38, 0.31, 0.76], [1.13, 2.5, 0.81], [-0.06, 4.72, 0.76], [8.74, 2.59, 0.67], [7.41, 4.79, 0.67], [6.15, 6.94, 0.76], [2.37, 4.69, 0.75], [1.16, 6.92, 0.78], [-0.12, 9.12, 0.75], [2.41, 9.05, 0.78], [8.28, -1.82, 13.44], [7.63, 3.58, 13.35], [6.37, 0.75, 13.4], [5.12, -2.15, 13.3], [5.79, 6.17, 13.26], [4.53, 3.24, 13.36], [3.27, 0.39, 13.32], [2.63, 5.79, 13.26], [1.37, 2.9, 13.3], [0.11, -0.02, 13.25], [0.7, 8.33, 13.28], [-0.58, 5.43, 13.34], [8.06, 0.0, 14.96], [7.44, 5.44, 14.88], [6.17, 2.54, 14.97], [4.91, -0.37, 14.93], [6.79, -2.92, 14.91], [4.3, 5.08, 14.88], [3.03, 2.18, 14.92], [2.4, 7.62, 14.86], [1.14, 4.71, 14.88], [-0.09, 1.8, 14.92], [1.77, -0.74, 14.86], [-0.75, 7.25, 14.91], [8.28, -1.86, 16.48], [7.66, 3.65, 16.48], [6.37, 0.71, 16.52], [5.11, -2.21, 16.45], [5.77, 6.16, 16.44], [4.48, 3.29, 16.48], [3.22, 0.35, 16.46], [2.61, 5.81, 16.42], [1.35, 2.92, 16.46], [0.11, -0.02, 16.44], [0.74, 8.35, 16.43], [-0.51, 5.45, 16.48], [8.08, -0.03, 19.52], [7.45, 5.46, 19.52], [6.18, 2.53, 19.48], [4.9, -0.39, 19.52], [6.8, -2.9, 19.55], [4.29, 5.11, 19.52], [3.01, 2.17, 19.52], [2.4, 7.62, 19.56], [1.16, 4.71, 19.55], [-0.11, 1.81, 19.57], [1.76, -0.75, 19.55], [-0.72, 7.25, 19.52], [8.27, -1.82, 21.11], [7.65, 3.62, 21.04], [6.38, 0.72, 21.04], [5.12, -2.18, 21.11], [5.76, 6.17, 21.09], [4.51, 3.27, 21.04], [3.24, 0.36, 21.09], [2.62, 5.81, 21.11], [1.36, 2.9, 21.12], [0.1, -0.02, 21.12], [0.72, 8.34, 21.11], [-0.53, 5.44, 21.09], [7.45, -2.56, 2.8], [6.2, -0.37, 2.72], [4.93, 1.79, 2.69], [1.13, -0.38, 2.82], [-0.11, 1.8, 2.85], [8.71, -0.36, 2.78], [7.44, 1.81, 2.69], [6.17, 3.97, 2.7], [4.92, 6.14, 2.76], [3.67, -0.38, 2.76], [2.4, 1.78, 2.79], [1.15, 3.97, 2.8], [-0.12, 6.17, 2.76], [8.67, 3.99, 2.74], [7.42, 6.15, 2.79], [3.66, 3.95, 2.74], [2.41, 6.15, 2.78], [1.14, 8.35, 2.79], [3.68, 8.34, 2.78], [4.93, -1.11, 4.79], [3.66, 1.06, 4.81], [2.41, 3.23, 4.83], [8.7, -3.32, 4.85], [7.44, -1.11, 4.8], [6.18, 1.07, 4.77], [4.92, 3.22, 4.8], [3.68, 5.4, 4.81], [2.42, 7.6, 4.81], [1.15, 1.05, 4.87], [-0.11, 3.25, 4.84], [8.69, 1.07, 4.8], [7.43, 3.22, 4.8], [6.18, 5.38, 4.82], [4.93, 7.58, 4.81], [1.15, 5.43, 4.8], [-0.12, 7.6, 4.82], [8.69, 5.4, 4.84], [1.15, 9.78, 4.83], [6.18, -1.86, 6.81], [4.9, 0.34, 6.84], [3.65, 2.49, 6.91], [9.94, -4.06, 6.91], [8.71, -1.86, 6.83], [7.44, 0.33, 6.85], [6.17, 2.47, 6.89], [4.93, 4.65, 6.9], [3.69, 6.84, 6.86], [2.4, 0.31, 6.9], [1.14, 2.49, 6.9], [-0.08, 4.71, 6.84], [8.69, 2.5, 6.89], [7.44, 4.65, 6.91], [6.18, 6.81, 6.86], [2.43, 4.67, 6.86], [1.16, 6.87, 6.85], [-0.12, 9.03, 6.89], [2.42, 9.04, 6.85], [7.44, -2.62, 8.77], [6.13, -0.4, 8.84], [4.89, 1.73, 8.99], [1.12, -0.44, 8.94], [-0.15, 1.73, 8.95], [8.77, -0.38, 8.81], [7.45, 1.74, 8.99], [6.17, 3.86, 8.96], [4.93, 6.1, 9.0], [3.67, -0.45, 8.93], [2.38, 1.73, 8.97], [1.18, 3.95, 8.88], [-0.08, 6.16, 8.92], [8.7, 3.94, 8.99], [7.39, 6.09, 9.0], [3.67, 3.92, 8.98], [2.45, 6.12, 8.87], [1.17, 8.3, 8.88], [3.7, 8.28, 8.89], [7.44, -3.64, 10.93], [6.16, 1.02, 11.07], [1.13, 9.7, 10.92], [1.08, 0.98, 10.96], [-0.0, 3.23, 10.88], [8.85, 1.06, 11.04], [7.52, 3.14, 11.07], [6.1, 5.03, 11.02], [4.9, -1.26, 11.0], [3.6, 0.91, 11.05], [2.36, 3.15, 11.0], [1.22, 5.42, 10.89], [-0.04, 7.61, 10.99], [8.63, 5.45, 11.01], [4.8, 3.07, 11.08], [3.64, 5.37, 10.99], [2.45, 7.55, 10.86], [7.5, -1.17, 10.92]]}, "run_times": ["r²SCAN+rVV10 stresses of the perfect crystal, for its lattice, in the DFT code (1 atoms): 5 s on 16 vCPUs (AMD EPYC).", "search for forms and paths on the learned potential PET-MAD, 17 runs (107 to 186 atoms): 2 to 3,394 s each on 8 vCPUs (AMD EPYC, Intel Xeon).", "search for forms and paths on the learned potential PET-MAD, 2 runs (185 to 187 atoms): 3,620 to 10,557 s each on 16 vCPUs (AMD EPYC).", "force constants on the learned potential PET-MAD, from which DFT's optimiser starts, 16 runs (185 to 186 atoms): 53 to 691 s each on 8 vCPUs (AMD EPYC, Intel Xeon).", "r²SCAN+rVV10 relaxations of forms, paths and saddles in the DFT code, 18 runs (185 to 186 atoms): 21 to 183 s each on one H100.", "r²SCAN+rVV10 single point, with a search for lower electronic states, in the DFT code, 17 runs (107 to 186 atoms): 33 to 78 s each on one H100.", "rev-vdW-DF2 stresses of the perfect crystal, for its lattice, in the DFT code (1 atoms): 6 s on 16 vCPUs (AMD EPYC).", "rev-vdW-DF2 single point, with a search for lower electronic states, in the DFT code, 5 runs (185 to 186 atoms): 31 to 40 s each on one H100.", "RPBE+D4 stresses of the perfect crystal, for its lattice, in the DFT code (1 atoms): 6 s on 16 vCPUs (AMD EPYC).", "RPBE+D4 single point, with a search for lower electronic states, in the DFT code, 5 runs (185 to 186 atoms): 28 to 38 s each on one H100.", "r²SCAN+rVV10 single point, with a search for lower electronic states, in the DFT code, 2 runs (108 to 186 atoms): 34 to 58 s each on one H200.", "rev-vdW-DF2 single point, with a search for lower electronic states, in the DFT code (186 atoms): 30 s on one H200.", "RPBE+D4 single point, with a search for lower electronic states, in the DFT code (186 atoms): 29 s on one H200.", "r²SCAN+rVV10 relaxations of forms, paths and saddles in the DFT code, 5 runs (107 to 108 atoms): 205 to 326 s each on 8 vCPUs (AMD EPYC 9755).", "rev-vdW-DF2 single point, with a search for lower electronic states, in the DFT code, 4 runs (107 to 108 atoms): 475 to 793 s each on 8 vCPUs (AMD EPYC, AMD EPYC 9755).", "RPBE+D4 single point, with a search for lower electronic states, in the DFT code, 4 runs (107 to 108 atoms): 579 to 687 s each on 8 vCPUs (AMD EPYC 9755, Intel Xeon)."]}